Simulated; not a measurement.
{"formula": "Cs2CeF6", "space_group": "P-3m1", "property": "spin–orbit splittings at the band edges", "method": {"name": "r²SCAN with spin–orbit coupling", "program": "dft", "known_error": "In our tests on 11 semiconductors with no atom heavier than tellurium, r²SCAN's split-off energies were typically 5% under the measured ones (in Carrier and Wei, arXiv:cond-mat/0403409), while its gaps are usually too narrow, and its spin splittings have had only one test against measurement (Sakano et al., arXiv:1205.3005)."}, "notes": ["The bands, and so the gap, were made self-consistent with spin–orbit coupling, with no atom moved.", "The crystal has an inversion, which with time reversal keeps every level twofold, so no band's spins are split.", "The remaining notes are on the crystal's structure and ground state.", "The gap of a halide in r²SCAN is typically 25 to 35% too narrow, by our tests."], "values": {"r²SCAN_gap_without_the_coupling_eV": 3.5, "r²SCAN_gap_with_the_coupling_eV": 3.38, "valence_top_at": "A", "conduction_bottom_at": "A", "valence_spin_splitting_meV": 0, "valence_spin_splitting_coefficient_α_eV_Å": 0, "conduction_spin_splitting_meV": 0, "conduction_spin_splitting_coefficient_α_eV_Å": 0}, "structure": {"cell": {"a": 6.61, "c": 4.94}, "sites": [["Cs", "2d", "1/3", "2/3", 0.2959], ["Ce", "1a", 0, 0, 0], ["F", "6i", 0.1605, 0.8395, 0.7682]], "relaxed_in": "r²SCAN", "starting_structure": "a calculated one, made by putting other elements into a structure from the Materials Project or the Crystallography Open Database and relaxing it with the learned potential PET-OMat"}, "ground_state": {"method": "r²SCAN", "program": "dft", "energy_above_hull_meV_per_atom": 0, "magnetic_order": "none"}, "notes_on_the_results": {"notes": ["Without the coupling, the valence edge at M has three levels within 208 meV. With it, the second pair of levels there lies 112 meV lower than the first, and the third 330 meV lower. The closest fit to one threefold level has a split-off energy of 226 meV. That doesn't count as a value, since without the coupling another level lies only 143 meV beyond them, and may be among those pairs.", "Without the coupling, the conduction edge isn't a threefold level that lies clear of the other bands, so it gets no split-off energy."]}, "run_times": {"this_property": ["r²SCAN+SOC single point with band energies (9 atoms, 60 k-points, with a search for the band edges over many further k-points): 6 s on 16 vCPUs (Intel Xeon)."]}}